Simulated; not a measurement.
{"property": "XPS core-level shifts at a defect", "host": "crystalline InGaZnO₄, with Ga and Zn ordered in rows", "formula": "InGaZnO4", "space_group": "P2/m", "defect": "Ga on a site of Zn next to an interstitial O", "symbol": "Ga_Zn–O_i(-1)", "charge": -1, "series": ["Core-level shifts of the host's atoms around native defects in crystalline InGaZnO₄, with Ga and Zn ordered in rows"], "method": "Every value is calculated by DFT, and not measured, in the plane-wave PAW program VASP 6.6.1. The cell has 168 sites, on a lattice from r²SCAN in our DFT code, with one mean-value k-point, a cutoff of 410 eV, a finer grid for the density than usual and the PAW files Ga_d_GW, In_d, O and Zn. The start is the lowest state of this charge in an earlier search of many sites, shapes and spins, in r²SCAN and HSE06. Its relaxation is in the meta-GGA r²SCAN, as a closed shell. That state's bonds, charges and core levels are used to choose at most three atoms, within 5.5 Å of the defect. On that structure, r²SCAN, the screened hybrid HSE06 and the GGA PBEsol give each one's binding energy as the difference of two total energies (ΔSCF), without and with a whole core hole. Its electron leaves the cell, the valence electrons relax, and the atoms and the other core electrons are held. The hole has no spin, and there is no spin–orbit coupling. Such an energy holds a constant of the PAW file, so only its shift is given, from a reference in the same supercell. Our own code aligns each cell with the perfect one by its far atoms' core levels, and takes out the potential of a charged defect's images, as Kumagai and Oba's point charges (Phys. Rev. B 89, 195205) in the crystal's calculated static permittivity. Bader charges are from critic2, with the smooth valence density summed in the whole density's basins, so they can differ from all-electron ones. The warm-ups start from neutral atoms' density, which in a charged cell draws a harmless warning from VASP's mixer (BRMIX).", "definitions": "A positive shift is to a higher binding energy. It's that between two peaks of one sample, with one Fermi level, in the limit of few defects. A defect that moves the Fermi level also moves all the peaks together, which isn't counted. A charged defect's own potential is counted, with no screening by free carriers or by a nearby defect of the other sign. The initial-state part is from the Kohn–Sham core level in the ground state, and the screening part is the rest, which is negative where the electrons screen the hole better than at the reference. The final state is the one that an SCF with a closed shell reached, and there are no satellites, widths or intensities. Few atoms lie beside a dilute defect, so a shift doesn't show that its peak could be seen. A small v is a vacancy.", "lab_check": "This method missed its lab check, whose mark was a mean miss of 25%. On 36 shifts of a host's atom with one or two known bonds changed, r²SCAN's mean miss was 0.63 eV, or 56% of the measured shifts' mean size (59% in HSE06 and 52% in PBEsol). Of the 34 that were measured at 0.3 eV or more, it gave 33 the right sign and 1 almost no shift, but it gave the smaller shift of Si–H in silicon the wrong sign. All are lines of O, C, Si, Ge or As, so no metal's line was checked, and none was measured at a lone defect in a bulk crystal. They are of the same bond at a surface, at an interface or in a film, where its strain, screening and charge differ. Our shift was too large in 13 of the 14 where our defect was charged (mostly O–H), and too small in 15 of the 22 where it was neutral. On 6 shifts between two forms of a guest, mostly in heavily doped or implanted samples, r²SCAN's mean miss was 2.55 eV (89%), with every sign right. Most of that miss is from two shifts in SiO₂ between forms of opposite charge, which it made about 2.5 times too large.", "known_error": "In our tests in r²SCAN, a cell about twice as large moved 35 shifts at 16 charged defects by a mean 0.02 eV (1.5% of their mean size) and at most 0.08, and 12 shifts at 6 neutral ones by a mean 0.04 eV (6%) and at most 0.15, at a deep defect in silicon. A cutoff of 600 eV with harder PAW files for the light elements moved 20 shifts by a mean 0.01 eV (0.7%). Like atoms' core levels in the perfect cells differ by up to 0.04 eV, and mostly by under 0.01, so a shift of under 0.1 eV means little. Searching 61 defects again, with three times the random moves, found a lower state at 7 of their 183 stable charges (4%).", "lines": [{"line": "Ga 2p", "atom": "Ga2", "which": "part of the defect itself, on no site of Ga's own or sharing one", "neighbours_in_r²SCAN": "6 O at 1.82 to 2.30 Å", "Bader_charge_in_r²SCAN_e": 1.99, "against": "the line of Ga in the perfect crystal", "shift_eV": {"r²SCAN": -1.11, "HSE06": -1.16, "PBEsol": -1.07}, "agreement_between_methods": "The three methods agree on the sign. They span 0.09 eV, or 8% of their mean size.", "parts_in_r²SCAN_eV": {"initial_state": -1.15, "screening": 0.04}, "alignment_and_images_included_in_r²SCAN_eV": -0.21, "reference_sites_in_r²SCAN": [{"neighbours": "5 O at 1.88 to 2.15 Å", "Bader_charge_e": 1.93}]}, {"line": "O 1s", "atom": "O3", "which": "part of the defect itself, on no site of O's own or sharing one", "neighbours_in_r²SCAN": "2 Ga at 1.79 to 1.82 Å and 1 Zn at 1.99 Å", "Bader_charge_in_r²SCAN_e": -1.29, "against": "the mean line of O's sites in the perfect crystal", "shift_eV": {"r²SCAN": -1.77, "HSE06": -1.82, "PBEsol": -1.65}, "agreement_between_methods": "The three methods agree on the sign. They span 0.17 eV, or 10% of their mean size.", "parts_in_r²SCAN_eV": {"initial_state": -2.07, "screening": 0.3}, "alignment_and_images_included_in_r²SCAN_eV": -0.21, "reference_sites_in_r²SCAN": [{"share": 0.25, "neighbours": "2 Ga at 1.88 to 2.15 Å and 2 Zn at 1.97 to 1.98 Å", "Bader_charge_e": -1.3, "shift_from_the_mean_eV": 0.07}, {"share": 0.25, "neighbours": "2 Ga at 1.89 to 1.90 Å and 2 Zn at 1.99 to 2.34 Å", "Bader_charge_e": -1.3, "shift_from_the_mean_eV": 0.27}, {"share": 0.25, "neighbours": "1 Zn at 1.98 Å and 3 In at 2.15 to 2.17 Å", "Bader_charge_e": -1.28, "shift_from_the_mean_eV": -0.24}, {"share": 0.25, "neighbours": "1 Ga at 1.94 Å and 3 In at 2.21 to 2.23 Å", "Bader_charge_e": -1.3, "shift_from_the_mean_eV": -0.1}]}, {"line": "Zn 2p", "atom": "Zn9", "which": "of the Zn at and around the defect, the one with the largest initial-state shift, which is on or near a site of its own, 2.0 Å from the nearest part of the defect", "neighbours_in_r²SCAN": "6 O at 1.99 to 2.25 Å", "Bader_charge_in_r²SCAN_e": 1.37, "against": "the line of Zn in the perfect crystal", "shift_eV": {"r²SCAN": -0.74, "HSE06": -0.77, "PBEsol": -0.75}, "agreement_between_methods": "The three methods agree on the sign. They span 0.03 eV, or 4% of their mean size.", "parts_in_r²SCAN_eV": {"initial_state": -0.87, "screening": 0.13}, "alignment_and_images_included_in_r²SCAN_eV": -0.2, "reference_sites_in_r²SCAN": [{"neighbours": "5 O at 1.97 to 2.34 Å", "Bader_charge_e": 1.33}]}], "structure_in_r²SCAN": {"shape": "One O lies between the sites, with 2 Ga at 1.78 to 1.90 Å and 1 Zn at 2.04 Å. One Ga lies on a 5-fold site of Zn, with 6 O at 1.82 to 2.30 Å. One O lies between the sites, with 2 Ga at 1.79 to 1.82 Å and 1 Zn at 1.99 Å. A 4-fold site of O is empty, 1.16 Å from the O, 1.97 Å from the Ga and 1.68 Å from the O. The empty site of O is of kind 2 of 4, which has 2 Ga at 1.89 to 1.90 Å and 2 Zn at 1.99 to 2.34 Å in the perfect crystal.", "largest_force_eV_per_Å": 0.03, "triplet_above_the_closed_shell_at_this_structure_and_k_point_eV": 2.39, "nearest_and_most_shifted_atoms": {"columns": "atom, x, y and z (Å from the defect's middle), Bader charge (e), and initial-state shift (eV; Ga 2p, O 1s and Zn 2p) from its own site in the perfect crystal, or for one of the defect's own atoms from its reference", "rows": ["O1 -0.861 0.777 0.375 -1.31 -1.31", "Ga2 0.934 0.665 -0.224 +1.99 -1.15", "O3 0.689 -1.138 -0.132 -1.29 -2.07", "Ga4 -2.463 0.886 -0.384 +1.87 -0.42", "Ga5 -0.584 -2.392 -0.224 +1.90 -0.68", "O6 1.094 2.590 0.019 -1.31 -0.30", "O7 0.910 0.712 -2.190 -1.29 -0.04", "O8 2.780 0.014 0.107 -1.32 -0.80", "Zn9 2.440 -2.074 -0.228 +1.37 -0.87", "Zn10 -0.705 -0.187 2.169 +1.36 -0.67", "O11 1.125 0.773 2.061 -1.31 -0.60", "O12 0.913 -3.524 0.075 -1.31 -0.94", "O13 -2.563 2.720 -0.009 -1.30 -0.31", "O14 -2.499 0.688 2.484 -1.31 -0.91", "O15 -0.778 -2.175 1.911 -1.31 -0.48", "O16 -0.753 -2.236 -2.181 -1.30 -0.26", "O17 0.900 -5.170 2.103 -1.32 -0.76"]}, "primitive_cell_Å": ["6.6346 0.0248 0.0275", "-1.6479 2.8543 0.0000", "1.6985 0.9806 8.6074"], "supercell_matrix": [[-2, -3, 1], [0, 3, -1], [-1, -3, -1]], "nearest_image_Å": 13.2}, "run_times": ["r²SCAN relaxation in VASP, with core levels and a triplet's single point (169 atoms): 1,768 s on 16 vCPUs (AMD EPYC).", "r²SCAN relaxation of the perfect cell in VASP, with core levels (168 atoms): 1,183 s on 16 vCPUs (AMD EPYC).", "r²SCAN single point in VASP, and its Bader charges in critic2, 2 runs (168 to 169 atoms): 760 to 953 s each on 16 vCPUs (AMD EPYC, Intel Xeon).", "r²SCAN single points without a core hole and with each, in VASP, from a semilocal warm-up, 4 runs (168 to 169 atoms): 829 to 3,590 s each on 16 vCPUs (AMD EPYC, Intel Xeon).", "HSE06 single point without a core hole, in VASP, from a semilocal warm-up, 2 runs (168 to 169 atoms): 3,777 to 3,828 s each on 16 vCPUs (AMD EPYC, Intel Xeon).", "HSE06 single point with a core hole, in VASP, from a semilocal warm-up, 9 runs (168 to 169 atoms): 2,522 to 3,558 s each on 16 vCPUs (AMD EPYC, Intel Xeon).", "PBEsol single points without a core hole and with each, in VASP, from a semilocal warm-up, 4 runs (168 to 169 atoms): 487 to 3,202 s each on 16 vCPUs (AMD EPYC, Intel Xeon).", "PBEsol single point without a core hole, in VASP, from a semilocal warm-up (168 atoms): 293 s on 16 vCPUs (AMD EPYC)."]}